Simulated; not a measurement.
{"formula": "W3MoTe2Se4S2", "space_group": "P3m1", "property": "electric field gradients and quadrupole couplings", "method": {"name": "r²SCAN+rVV10", "program": "dft", "known_error": "In our tests on 74 crystals, 83 quadrupole couplings of various elements lay typically 10% from the measured ones, and within 25% four times in five, though small ones can be far off."}, "notes": ["The gradients are for atoms at rest. Vzz is the tensor's principal value of largest size. A coupling is the size of eQVzz/h, for the isotope's tabulated quadrupole moment Q (Stone, IAEA, INDC(NDS)-0833, 2021). A site's number counts its element's sites in the structure's order.", "Spin–orbit coupling is left out, which can move the gradients at and beside W and Te. In our tests it moved some heavy elements' by next to nothing, and Bi's in Bi₂Se₃ by over half.", "We haven't compared a gradient at W1, W2 and W3 with measurement, so the known error doesn't cover it."], "caution": "The crystal's structure or ground state is in some doubt; see the notes after the results.", "values": {"sites": {"W1": {"Vzz_1e21_V_per_m2": -20.2, "asymmetry": 0.0}, "W2": {"Vzz_1e21_V_per_m2": -8.64, "asymmetry": 0.0}, "W3": {"Vzz_1e21_V_per_m2": -18.0, "asymmetry": 0.0}, "Mo": {"Vzz_1e21_V_per_m2": -7.36, "asymmetry": 0.0, "isotope": "95Mo", "quadrupole_coupling_size_MHz": 3.92, "highest_NQR_line_MHz": 1.17}, "Te1": {"Vzz_1e21_V_per_m2": -13.7, "asymmetry": 0.0}, "Te2": {"Vzz_1e21_V_per_m2": -13.9, "asymmetry": 0.0}, "Se1": {"Vzz_1e21_V_per_m2": -10.8, "asymmetry": 0.0}, "Se2": {"Vzz_1e21_V_per_m2": -10.3, "asymmetry": 0.0}, "Se3": {"Vzz_1e21_V_per_m2": -8.5, "asymmetry": 0.0}, "Se4": {"Vzz_1e21_V_per_m2": -8.94, "asymmetry": 0.0}, "S1": {"Vzz_1e21_V_per_m2": -6.03, "asymmetry": 0.0, "Vzz_axis": "along c", "isotope": "33S", "quadrupole_coupling_size_MHz": 10.1, "highest_NQR_line_MHz": 5.06}, "S2": {"Vzz_1e21_V_per_m2": -6.05, "asymmetry": 0.0, "Vzz_axis": "along c", "isotope": "33S", "quadrupole_coupling_size_MHz": 10.1, "highest_NQR_line_MHz": 5.07}}}, "structure": {"cell": {"a": 3.32, "c": 26.539}, "sites": [["W", "1a", 0, 0, 0], ["W", "1a", 0, 0, 0.4995], ["W", "1b", "1/3", "2/3", 0.7611], ["Mo", "1b", "1/3", "2/3", 0.2387], ["Te", "1b", "1/3", "2/3", 0.4282], ["Te", "1b", "1/3", "2/3", 0.5707], ["Se", "1a", 0, 0, 0.1764], ["Se", "1a", 0, 0, 0.3009], ["Se", "1a", 0, 0, 0.6986], ["Se", "1a", 0, 0, 0.8236], ["S", "1b", "1/3", "2/3", 0.0571], ["S", "1b", "1/3", "2/3", 0.9429]], "relaxed_in": "r²SCAN+rVV10", "starting_structure": "a calculated one from the Alexandria database"}, "ground_state": {"method": "r²SCAN+rVV10", "program": "dft", "energy_above_hull_meV_per_atom": 66, "magnetic_order": "none"}, "notes_on_the_results": {"notes": ["By Löwdin's projections, S1's p orbital along the axis of Vzz holds 1.56 electrons, and the two across it 1.41 each on average; S2's p orbital along the axis of Vzz holds 1.57 electrons, and the two across it 1.41 each on average. These counts move charge from anions to cations, so they compare only between sites with like neighbours, and to about 0.03 electron. In our tests an imbalance of under 0.2 electron followed the gradient poorly.", "The remaining notes are on the crystal's structure and ground state.", "The crystal's relaxation moved far from the starting structure.", "In r²SCAN+rVV10, a gap as narrow as this crystal's is often half the real one, or less.", "Spin–orbit coupling takes the ground state's density of states at the Fermi level from 0.00 to 0.03 per eV per atom."]}, "run_times": {"this_property": ["r²SCAN+rVV10 single point with electric field gradients, 2 runs (12 atoms): 23 s (441 k-points) and 35 s (900 k-points) on 16 vCPUs (AMD EPYC).", "r²SCAN+rVV10 single point (12 atoms, 441 k-points): 27 s on 16 vCPUs (AMD EPYC).", "Together these used 23 vCPU-minutes."]}}